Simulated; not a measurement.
{"subject": "GaAs with Mg on 3.7% of the Ga sites (8.1×10²⁰ cm⁻³)", "series": ["Dopants on 3.7% of the Ga sites of GaAs (8.1×10²⁰ cm⁻³)", "Mg on Ga in GaAs"], "host": {"name": "GaAs", "space_group": "F-43m", "conventional_vectors_ang": {"a": [5.668, 0.0, 0.0], "b": [0.0, 5.668, 0.0], "c": [0.0, 0.0, 5.668]}, "about": "Its lattice was relaxed beforehand in our DFT code, with r²SCAN.", "conduction_edge_at": "Γ", "valence_edge_at": "Γ"}, "cell": {"about": "One neutral dopant in a periodic cell with the undoped lattice, so the dopants form an ordered array, all of them substitutional, with no pairs, clusters or compensating defects. It doesn't show whether so much can be dissolved, or how much of it would be active in a real sample. In particular, one neutral dopant can't form a negative DX centre by taking another's electron.", "formula": "Ga26As27Mg", "nearest_dopants_apart_ang": 12.0, "vectors_ang": [[0.0, 8.502, 8.502], [8.502, 0.0, 8.502], [8.502, 8.502, 0.0]]}, "structure": {"method": "r²SCAN in VASP 6.6.1 (our patched build), on a k-mesh of 3×3×3, through Γ, with our own optimiser. PBEsol first relaxed 6 starts with no symmetry in a cell of 64 atoms: the dopant on its site, with its neighbours moved out or in, with a bond broken in either of two ways, and shaken. r²SCAN then relaxed the lowest few there, each with the symmetry that it nearly had, and the best once more with no symmetry and a bond stretched. The lowest, and up to three others that might be lower at this concentration, were then relaxed in this cell. A form with less symmetry is taken only if it's lower by about 0.03 eV. In r²SCAN, a dopant whose valence differs from the replaced atom's began with a moment, and unless one is given lost it, or was lower without it. A hybrid's own relaxation, which wasn't run, might trap a carrier that this leaves free.", "site": "Ga site, beside 4 As", "point_group": "-43m", "keeps_the_site's_symmetry": true, "dopant's_move_ang": 0.0, "bonds_ang": ["As 2.525", "As 2.525", "As 2.525", "As 2.525"], "the_replaced_atom's_bonds_ang": ["As 2.454", "As 2.454", "As 2.454", "As 2.454"], "atoms_near_the_dopant_ang": ["Mg 0.000 0.000 0.000", "As 1.458 -1.458 -1.458", "As -1.458 -1.458 1.458", "As 1.458 1.458 1.458", "As -1.458 1.458 -1.458", "Ga 2.835 2.835 0.024", "Ga -2.835 -2.835 0.024", "Ga 2.835 0.024 2.835", "Ga -0.023 -2.835 2.835", "Ga -2.835 0.024 -2.835", "Ga -0.023 2.835 -2.835", "Ga 0.024 2.835 2.835", "Ga -2.835 -0.023 2.835", "Ga -2.835 2.835 -0.023", "Ga 0.024 -2.835 -2.835", "Ga 2.835 -0.023 -2.835", "Ga 2.835 -2.835 -0.023"]}, "lattice_strain": {"method": "r²SCAN in VASP 6.6.1 (our patched build): the doped cell's stress, less the undoped cell's and corrected for the plane waves' cutoff and the forces left on its atoms, over the host's stiffness. This is the strain that would free the cell, to first order, averaged over the dopant's orientations. It includes the free carriers' own effect. The bands below are at the undoped lattice, and the gap's further change is the undoped host's under this strain, in r²SCAN.", "known_error": "Against measured lattices, for 17 dopants in Si, Ge, diamond, GaAs, GaSb and two oxides, the median error in the strain over the dopants' density was 0.25 Å³, or 9%, with every sign right, which passed our check. In those oxides, Nb's in SrTiO₃ was 1% too large, and Sn's in In₂O₃ 37% too small. It has no layered host.", "mean_linear_strain_percent": 0.183, "linear_strain_over_the_dopants'_density_ang3": 2.25, "gap's_further_change_eV": -0.044}, "bands": {"method": "Each method is a self-consistent run in VASP 6.6.1 (our patched build) on the structure above, with a Gaussian smearing of 0.08 eV and no spin–orbit coupling. Our own script unfolds its orbitals by projecting them on the host's Bloch states. A doped cell's band edge is where most of the weight of the host's edge state has gone, so the dopant's own states may lie in the gap beyond it. Where the dopant splits degenerate states, an edge or valley is the mean of those that fold onto one k-point of the cell. Changes are from the same cell with no dopant, and an edge's own shift is against the mean potential at the cores of the host's atoms beyond the dopant's neighbours. A share on an atom is that of the weight within all the atoms' spheres. Carriers count as free where over half of their orbital (or 35%, if that gives a whole number of them) lies on the host's few states nearest the edge, or nearly all on its nearest dozen, and the edge itself holds some. Two filled orbitals that share one such state evenly count as one. The plane waves reach 430 eV, with the PAW files As_GW, Ga_d_GW and Mg_GW. The undoped host's Fermi surface for that many carriers comes from fine k-meshes of its primitive cell, in the same method, at 0 K, and gives the rigid bands' values. The unfolded band's shift and slope at 4 pairs of k-points then give the values with the dopant, and those with the same carriers in a uniform background in its place. Those points lie away from the array's Bragg planes, on HSE06's surface for the nearest of 0.5, 1, 2 or 3 carriers in the cell. An ordered array also slows an orbital just by mixing in the host's states that it folds nearby, as a random alloy wouldn't. So the slope is divided by that which the same mixture of up to 14 of the nearest would have in the rigid bands. The Fermi level and the edges keep the array's repulsion between those states, except among nearly level ones, whose mean is taken. The optical mass is ne²/ε₀ωp², with ωp unscreened, so a measured plasma edge lies lower by about √ε∞. It has no enhancement by phonons. None of these functionals has the carriers' dynamical screening, which narrows a real doped crystal's gap, and only the hybrid has part of their exchange. The absorption edge is the lowest vertical transition that the carriers don't block, whether or not it's allowed, with no excitons or band tails. The band that holds no carriers is taken to shift as its edge does. The array folds host states near the valence edge onto each other, and the dopant's self-consistent potential mixes them. The scattering potential is the root-mean-square matrix element between those that first become nearly level, about 0.34 eV from the edge and 0.64 Å⁻¹ apart, times the cell's volume. Where a second band is nearly level at the same wavevector, the mean includes the element with it too, which may be zero by symmetry. In the Born approximation the rate of scattering between them goes as its square. It isn't a mobility, and says nothing of scattering between other states. It's left out where the dopant mixes them strongly with further levels.", "known_error": "The masses missed our check against measured plasma energies: for 10 pairs of host and dopant, HSE06's median error was 32%, and the meta-GGAs' 19 to 34%. In HSE06, Mo in In₂O₃ got no mass, and counts as a miss. P in Ge was within 1%, Sn in In₂O₃ about 10% too light, C in GaAs 45% too heavy, and Nb in SrTiO₃ 65% too light. Two labs' masses for Al in ZnO themselves differ by a factor of 1.8. The rise of the absorption edge, or of the Fermi level over the valence edge, missed our check: for 10 donors in oxides and GaN, HSE06's was always above the measured one, by a median of 0.24 eV, or 82%, and the meta-GGAs' by 0.23 to 0.29 eV. It had the right order in 39 of the 41 pairs of one lab's samples that differ by over 0.05 eV. The gap's narrowing by carriers missed our check: for Si in β-Ga₂O₃ and Zn in GaAs, HSE06 gave only about 12% of that inferred from measurements, and the meta-GGAs about 5%. In our tests on F in ZnO and Al in Si, a cutoff of 620 eV with finer grids moved the meta-GGAs' change of gap, Fermi level and mass by at most 1%. For Al in 54 atoms of Si, a finer k-mesh moved HSE06's by 3%, 1% and under 1%. The array's shape matters. For 147 dopants in two shapes of cell, scaled to one concentration, r²SCAN's change of gap differed by a median of 0.012 eV (28% of it), and for one in ten by over 0.04 eV, or more than its own size. Between two shapes of cell, for 120 donors and acceptors in r²SCAN, the dopant's effect on the Fermi level differed by a median of 0.006 eV (2% of its depth), and for one in ten by over 0.04 eV (9%). Its effect on the mass differed by under 4% of the mass for nine in ten. ", "HSE06, a screened hybrid": {"k_mesh": "2×2×2, through Γ", "spin": "It was run without spin.", "outcome": "Each dopant gives 1 free hole to the host's valence band, or 8.1×10²⁰ cm⁻³.", "undoped_gap_eV": 1.318, "gap_change_eV": -0.029, "conduction_edge": {"shift_eV": 0.069, "weight_kept_percent": 94, "on_the_dopant_percent": 0.1}, "valence_edge": {"shift_eV": 0.097, "weight_kept_percent": 97, "on_the_dopant_percent": 0.6}, "next_valleys": [{"band": "conduction", "at": "L", "from_the_edge_when_undoped_eV": 0.405, "change_eV": 0.01}], "free_holes": {"with_the_dopant": {"fermi_level_below_the_valence_edge_eV": 0.249, "fermi_level_below_the_conduction_edge_eV": 1.538, "absorption_edge's_rise_eV": 0.423, "optical_mass_in_electron_masses": 0.419, "unscreened_plasma_energy_eV": 1.64}, "undoped_in_a_uniform_background": {"gap_change_eV": -0.024, "fermi_level_below_the_valence_edge_eV": 0.264, "absorption_edge's_rise_eV": 0.442, "optical_mass_in_electron_masses": 0.399, "unscreened_plasma_energy_eV": 1.68}, "undoped_with_rigid_bands": {"fermi_level_below_the_valence_edge_eV": 0.255, "absorption_edge's_rise_eV": 0.458, "optical_mass_in_electron_masses": 0.402, "unscreened_plasma_energy_eV": 1.67, "states_at_the_fermi_level_per_eV_cm3": 5e+21}}, "band_at_the_fermi_surface": {"slope_over_the_undoped_band's": 0.96, "at_each_pair_of_k_points": [0.97, 0.96, 0.96, 0.96], "with_only_the_seven_nearest_put_down_to_the_array": 0.95, "with_the_array's_own_slowing": 0.93, "weight_kept_percent": 94, "on_the_dopant_percent": 0.8, "mostly_in_its_shell": "p", "on_the_replaced_atom_when_undoped_percent": 1.0}, "scattering_potential_for_holes_eV_ang3": 29.0}, "r²SCAN, a meta-GGA": {"k_mesh": "6×6×6, through Γ", "spin": "It was run without spin.", "outcome": "Each dopant gives 1 free hole to the host's valence band, or 8.1×10²⁰ cm⁻³.", "gap_change_eV": 0.003, "conduction_edge": {"shift_eV": 0.07, "weight_kept_percent": 93, "on_the_dopant_percent": 0.1}, "valence_edge": {"shift_eV": 0.068, "weight_kept_percent": 96, "on_the_dopant_percent": 0.6}, "next_valleys": [{"band": "conduction", "at": "L", "from_the_edge_when_undoped_eV": 0.41, "change_eV": 0.009}], "free_holes": {"with_the_dopant": {"fermi_level_below_the_valence_edge_eV": 0.234, "fermi_level_below_the_conduction_edge_eV": 1.162, "absorption_edge's_rise_eV": 0.441, "optical_mass_in_electron_masses": 0.433, "unscreened_plasma_energy_eV": 1.61}, "undoped_in_a_uniform_background": {"gap_change_eV": 0.007, "fermi_level_below_the_valence_edge_eV": 0.251, "absorption_edge's_rise_eV": 0.463, "optical_mass_in_electron_masses": 0.409, "unscreened_plasma_energy_eV": 1.66}, "undoped_with_rigid_bands": {"fermi_level_below_the_valence_edge_eV": 0.251, "absorption_edge's_rise_eV": 0.456, "optical_mass_in_electron_masses": 0.407, "unscreened_plasma_energy_eV": 1.66, "states_at_the_fermi_level_per_eV_cm3": 5.1e+21}, "rigid_bands'_change_with_spin_orbit_coupling": {"fermi_level's_depth_eV": 0.097, "optical_mass_percent": 24}}, "band_at_the_fermi_surface": {"slope_over_the_undoped_band's": 0.94, "at_each_pair_of_k_points": [0.94, 0.94, 0.94, 0.94], "with_only_the_seven_nearest_put_down_to_the_array": 0.93, "with_the_array's_own_slowing": 0.91, "weight_kept_percent": 93, "on_the_dopant_percent": 0.8, "mostly_in_its_shell": "p", "on_the_replaced_atom_when_undoped_percent": 1.0}, "scattering_potential_for_holes_eV_ang3": 29.0}, "TASK, a meta-GGA made for band gaps": {"k_mesh": "6×6×6, through Γ", "spin": "It was run without spin.", "outcome": "Each dopant gives 1 free hole to the host's valence band, or 8.1×10²⁰ cm⁻³.", "gap_change_eV": -0.003, "conduction_edge": {"shift_eV": 0.068, "weight_kept_percent": 92, "on_the_dopant_percent": 0.0}, "valence_edge": {"shift_eV": 0.071, "weight_kept_percent": 97, "on_the_dopant_percent": 0.5}, "next_valleys": [{"band": "conduction", "at": "L", "from_the_edge_when_undoped_eV": 0.337, "change_eV": 0.015}], "free_holes": {"with_the_dopant": {"fermi_level_below_the_valence_edge_eV": 0.243, "fermi_level_below_the_conduction_edge_eV": 1.783, "absorption_edge's_rise_eV": 0.433, "optical_mass_in_electron_masses": 0.427, "unscreened_plasma_energy_eV": 1.62}, "undoped_in_a_uniform_background": {"gap_change_eV": 0.009, "fermi_level_below_the_valence_edge_eV": 0.263, "absorption_edge's_rise_eV": 0.465, "optical_mass_in_electron_masses": 0.401, "unscreened_plasma_energy_eV": 1.67}, "undoped_with_rigid_bands": {"fermi_level_below_the_valence_edge_eV": 0.263, "absorption_edge's_rise_eV": 0.456, "optical_mass_in_electron_masses": 0.399, "unscreened_plasma_energy_eV": 1.68, "states_at_the_fermi_level_per_eV_cm3": 4.9e+21}}, "band_at_the_fermi_surface": {"slope_over_the_undoped_band's": 0.93, "at_each_pair_of_k_points": [0.93, 0.93, 0.93, 0.94], "with_only_the_seven_nearest_put_down_to_the_array": 0.93, "with_the_array's_own_slowing": 0.91, "weight_kept_percent": 93, "on_the_dopant_percent": 0.7, "mostly_in_its_shell": "p", "on_the_replaced_atom_when_undoped_percent": 1.0}, "scattering_potential_for_holes_eV_ang3": 28.0}, "LAK, a meta-GGA made for gaps and bonding": {"k_mesh": "6×6×6, through Γ", "spin": "It was run without spin.", "outcome": "Each dopant gives 1 free hole to the host's valence band, or 8.1×10²⁰ cm⁻³.", "gap_change_eV": -0.012, "conduction_edge": {"shift_eV": 0.06, "weight_kept_percent": 92, "on_the_dopant_percent": 0.0}, "valence_edge": {"shift_eV": 0.072, "weight_kept_percent": 96, "on_the_dopant_percent": 0.7}, "next_valleys": [{"band": "conduction", "at": "L", "from_the_edge_when_undoped_eV": 0.272, "change_eV": 0.017}], "free_holes": {"with_the_dopant": {"fermi_level_below_the_valence_edge_eV": 0.23, "fermi_level_below_the_conduction_edge_eV": 1.63, "absorption_edge's_rise_eV": 0.407, "optical_mass_in_electron_masses": 0.452, "unscreened_plasma_energy_eV": 1.58}, "undoped_in_a_uniform_background": {"gap_change_eV": 0.0, "fermi_level_below_the_valence_edge_eV": 0.246, "absorption_edge's_rise_eV": 0.436, "optical_mass_in_electron_masses": 0.427, "unscreened_plasma_energy_eV": 1.62}, "undoped_with_rigid_bands": {"fermi_level_below_the_valence_edge_eV": 0.247, "absorption_edge's_rise_eV": 0.437, "optical_mass_in_electron_masses": 0.425, "unscreened_plasma_energy_eV": 1.62, "states_at_the_fermi_level_per_eV_cm3": 5.2e+21}}, "band_at_the_fermi_surface": {"slope_over_the_undoped_band's": 0.94, "at_each_pair_of_k_points": [0.94, 0.94, 0.94, 0.94], "with_only_the_seven_nearest_put_down_to_the_array": 0.93, "with_the_array's_own_slowing": 0.91, "weight_kept_percent": 93, "on_the_dopant_percent": 0.9, "mostly_in_its_shell": "p", "on_the_replaced_atom_when_undoped_percent": 1.1}, "scattering_potential_for_holes_eV_ang3": 28.0}, "agreement": "The methods agree on the number of free carriers. At the undoped lattice the gap narrows in HSE06 and LAK, and changes by no more than 0.01 eV in r²SCAN and TASK. Against the rigid bands', the optical mass changes by no more than 8% in HSE06, r²SCAN, TASK and LAK."}, "repeat_in_a_second_code": {"method": "This case was drawn to be run in PBEsol in both VASP and Quantum ESPRESSO 7.5 (PseudoDojo's norm-conserving potentials, at 90 Ry), on the same structure and k-points. That tests the programs and potentials, and not the functional or our unfolding, since both take VASP's weights. Nor are these strains predictions, as the atoms aren't at rest in PBEsol.", "gap_change_eV": {"VASP": 0.01, "Quantum ESPRESSO": 0.012}, "valence_band's_slope_over_the_undoped_one's": {"VASP": 0.943, "Quantum ESPRESSO": 0.944, "difference_percent": 0}, "scattering_potential_for_holes_eV_ang3": {"VASP": 31, "Quantum ESPRESSO": 31, "difference_percent": 0}, "linear_strain_over_the_dopants'_density_ang3": {"VASP": 2.15, "Quantum ESPRESSO": 2.17, "difference_percent": 1}}, "run_times": ["PBEsol bands of the doped cell in Quantum ESPRESSO (54 atoms): 2,352 s on 32 vCPUs (AMD EPYC).", "PBEsol bands of the undoped cell in Quantum ESPRESSO (54 atoms): 2,302 s on 32 vCPUs (AMD EPYC)."]}